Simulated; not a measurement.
{"formula": "Sc4CuAl3", "space_group": "P4/mmm", "property": "plasma frequency and Fermi velocity", "method": {"name": "r²SCAN", "program": "The DFT code and BoltzTraP2 26.3.1", "known_error": "In our tests on 28 metals, its plasma frequencies missed the measured ones by 13% in the median and were mostly too high, most of all in the magnets Fe and FeSn, at 1.7 and 2.6 times the measured."}, "notes": ["BoltzTraP2 interpolated the bands from 363 irreducible k-points. The sums over the Fermi surface are at 300 K, without spin–orbit coupling. The plasma frequency is Drude's, unscreened. All electrons are taken to have one mean free path λ, which isn't calculated. Correlations that make electrons heavier are left out."], "values": {"plasma_frequency_eV": 3.3, "rms_fermi_velocity_1e5_m_per_s": 3.47, "resistivity_times_mean_free_path_1e-16_ohm_m2": 18.5, "lowest_plasma_frequency_eV": 3.29, "highest_plasma_frequency_eV": 3.31, "resistivity_times_mean_free_path_along_best_axis_1e-16_ohm_m2": 17.2, "resistivity_times_mean_free_path_along_worst_axis_1e-16_ohm_m2": 19.1}, "structure": {"cell": {"a": 3.204, "c": 14.625}, "sites": [["Sc", "2g", 0, 0, 0.1111], ["Sc", "2g", 0, 0, 0.3702], ["Cu", "1c", 0.5, 0.5, 0], ["Al", "1d", 0.5, 0.5, 0.5], ["Al", "2h", 0.5, 0.5, 0.24]], "relaxed_in": "r²SCAN", "starting_structure": "a calculated one from the Alexandria database"}, "ground_state": {"method": "r²SCAN", "program": "dft", "energy_above_hull_meV_per_atom": 27, "magnetic_order": "none"}, "notes_on_the_results": {"notes": ["The plasma frequency is 3.31 eV in the ab plane and 3.29 along c, with a root mean square of 3.30. On their own k-mesh, these sums have 0.65 states per eV and atom at the Fermi level.", "The resistivity times λ is 19.1 × 10⁻¹⁶ Ω m² in the ab plane and 17.2 along c, with a harmonic mean of 18.5."]}, "run_times": {"this_property": ["r²SCAN single point with band energies, 2 runs (8 atoms, 288 k-points): 14 s (bands at 63 k-points) and 18 s (bands at 144 k-points) on 4 vCPUs (AMD EPYC).", "r²SCAN single point with band energies, 3 runs (8 atoms, 288 k-points): from 9 s (bands at 363 k-points) to 10 s (bands at 320 k-points) on 16 vCPUs (AMD EPYC), summing to 29 s.", "BoltzTraP2, band interpolation and Boltzmann transport, 3 runs (8 atoms, 7 bands): from 5 s (63 irreducible k-points) to 6 s (144 irreducible k-points) on 4 vCPUs (AMD EPYC), summing to 16 s.", "Together these used 11 vCPU-minutes."]}}